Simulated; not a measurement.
{"formula": "Y3NiHg2In3", "space_group": "P-62m", "property": "plasma frequency and Fermi velocity", "method": {"name": "r²SCAN", "program": "The DFT code and BoltzTraP2 26.3.1", "known_error": "In our tests on 28 metals, its plasma frequencies missed the measured ones by 13% in the median and were mostly too high, most of all in the magnets Fe and FeSn, at 1.7 and 2.6 times the measured."}, "notes": ["BoltzTraP2 interpolated the bands from 228 irreducible k-points. The sums over the Fermi surface are at 300 K, without spin–orbit coupling. The plasma frequency is Drude's, unscreened. All electrons are taken to have one mean free path λ, which isn't calculated. Correlations that make electrons heavier are left out."], "values": {"plasma_frequency_eV": 3.28, "rms_fermi_velocity_1e5_m_per_s": 4.83, "resistivity_times_mean_free_path_1e-16_ohm_m2": 23.1, "lowest_plasma_frequency_eV": 1.98, "highest_plasma_frequency_eV": 4.94, "resistivity_times_mean_free_path_along_best_axis_1e-16_ohm_m2": 10.3, "resistivity_times_mean_free_path_along_worst_axis_1e-16_ohm_m2": 60.9}, "structure": {"cell": {"a": 7.617, "c": 4.093}, "sites": [["Y", "3f", 0.3942, 0, 0], ["Ni", "1a", 0, 0, 0], ["Hg", "2d", "1/3", "2/3", 0.5], ["In", "3g", 0.7627, 0, 0.5]], "relaxed_in": "r²SCAN", "starting_structure": "a calculated one from the Alexandria database"}, "ground_state": {"method": "r²SCAN", "program": "dft", "energy_above_hull_meV_per_atom": 0, "magnetic_order": "none"}, "notes_on_the_results": {"notes": ["The plasma frequency is 1.98 eV in the ab plane and 4.94 along c, with a root mean square of 3.28. On their own k-mesh, these sums have 0.40 states per eV and atom at the Fermi level.", "The resistivity times λ is 60.9 × 10⁻¹⁶ Ω m² in the ab plane and 10.3 along c, with a harmonic mean of 23.1."]}, "run_times": {"this_property": ["r²SCAN single point with band energies (9 atoms, 250 k-points, bands at 42 k-points): 36 s on 4 vCPUs (Intel Xeon).", "r²SCAN single point with band energies, 4 runs (9 atoms, 250 k-points): from 13 s (bands at 228 k-points) to 28 s (bands at 320 k-points) on 16 vCPUs, summing to 70 s.", "BoltzTraP2, band interpolation and Boltzmann transport, 3 runs (9 atoms, 7 bands): from 6 s (42 irreducible k-points) to 6 s (228 irreducible k-points) on 4 vCPUs (AMD EPYC), summing to 18 s.", "Together these used 22 vCPU-minutes."]}}